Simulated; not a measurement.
{"formula": "Tl3CuMn2Cl9", "space_group": "C2/m", "property": "band gap", "method": {"name": "HSE06, without phonons or spin–orbit coupling, but for the values that name the coupling", "program": "dft", "known_error": "In our tests on 44 magnetic insulators of 3d metals, HSE06 missed the measured gap, mostly an edge of absorption, by 0.7 eV on average, and was usually too wide."}, "notes": ["Whether the gap is direct is judged in the zone of the magnetic cell, which is twice as large as the crystal's primitive cell and folds its bands.", "HSE06 can hold up moments and open a false gap in a compound that is really a metal, as many with one d electron or a mixed valence are.", "That is with the moments along c, and is only an estimate, since a magnet's band edges may be other states in the two methods.", "The remaining notes are on the crystal's structure and ground state.", "r²SCAN binds monovalent Cu in halides too weakly against divalent Cu and the metal, by 0.3 to 0.5 eV for each Cu atom in our tests against measurement. So it makes the real CuCl, CuBr and CuI unstable, and halides with less Cu too stable.", "r²SCAN+U can choose the wrong magnetic order, or give one to a crystal that really has none."], "caution": "The crystal's structure or ground state is in some doubt; see the notes after the results.", "values": {"band_gap_eV": 1.53, "gap_type": "direct", "least_direct_gap_eV": 1.53, "band_gap_with_spin_orbit_eV": 1.53, "sizes_of_the_largest_moments_within_atomic_spheres_μB": {"Mn": 4.39, "Cu": 0.61}}, "structure": {"cell": {"a": 12.395, "b": 6.926, "c": 8.608, "beta": 92.08}, "sites": [["Tl", "2a", 0, 0, 0], ["Tl", "4i", 0.3283, 0, 0.6676], ["Cu", "2c", 0, 0, 0.5], ["Mn", "4i", 0.3386, 0, 0.1722], ["Cl", "2b", 0, 0.5, 0], ["Cl", "4e", 0.25, 0.25, 0], ["Cl", "4i", 0.1885, 0, 0.3452], ["Cl", "8j", 0.067, 0.2381, 0.6685]], "relaxed_in": "r²SCAN+U (U = 1.7 eV on Mn)", "starting_structure": "a calculated one from the Alexandria database"}, "ground_state": {"method": "r²SCAN+U", "program": "dft", "energy_above_hull_meV_per_atom": 19, "band_gap_eV": 0.46, "band_gap_with_spin_orbit_eV": 0.46, "magnetic_order": "antiferromagnetic"}, "notes_on_the_results": {"notes": ["Spin–orbit coupling doesn't change the gap in r²SCAN+U on this structure, and so is taken not to change HSE06's.", "The coupling changes the ground state's gap by at most a third, and on average narrows its direct gaps by under a third of the least one, so the bands are taken not to be inverted by it.", "The remaining notes are on the crystal's structure and ground state.", "The crystal's relaxation began in space group P-3m1 with 15 atoms in the primitive cell, and didn't keep that symmetry.", "Against the structure on which the magnetic orders were first compared, the lowest one's relaxation strains the crystal by up to 3.3% and shifts atoms by up to 0.30 Å.", "The ground state's band edges weren't searched for again with spin–orbit coupling, so its gap with that may be too wide."]}, "run_times": {"this_property": ["HSE06 single point with band energies (30 atoms, 12 k-points, bands at 7 k-points, spin-polarised): 65 s on 32 vCPUs (Intel Xeon)."]}}